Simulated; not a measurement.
{"subject": "Segregation of N as an interstitial to the coincidence interface of Al3Sc(111) with N-terminated TiN(111)", "series": ["Guests as interstitials at the coincidence interface of Al3Sc(111) with N-terminated TiN(111), in which the guest changes", "N as an interstitial at the interfaces of Al3Sc (L12), in which the other material or the faces that meet changes"], "method": "Plane-wave PAW r²SCAN, at a cutoff of 510 eV, with no spin–orbit coupling, zero-point energy or entropy. The periodic cell has 156 sites and one guest for every 0.87 nm² of the interface, 10.0 Å from its images. Its size is fixed, and its second interface, whose atoms are held, is 13.0 Å away across the Al3Sc. The learned potential PET-MAD proposed forms at the interface from 58 starts. r²SCAN relaxed 8 of those forms, mostly the likeliest to be lowest. The perfect crystal, in a cell of 108 sites, was searched likewise. Throughout, the perfect crystal included, the guest is an added atom. It may prefer another sort of site, which isn't compared here. A guest beside a vacancy wasn't tried, and a large one may lie lower there. Nor was it tried on the sites of the TiN or inside that, where it may lie lower. Relaxations ran to 0.015 eV/Å, looser than the program's default, on 4 k-points with a Gaussian smearing of 0.25 eV. Each energy is a single point on 27 k-points, at a smearing of 0.15 eV, with a search for lower electronic states, extrapolated to no smearing. In those the program solves a few k-points and interpolates to the rest, which isn't its default, and the search's trials take a coarser mesh. The other cells' meshes are about as dense. The other methods are such single points on r²SCAN's lowest structures, scaled to their own volume of Al3Sc: PBEsol (480 eV, lengths × 0.9961) and RPBE (480 eV, lengths × 1.0128). Neighbours are an element's atoms up to 1.25 times as far as its nearest. A Bader charge is left out where the program warned that the basins are ill-defined. A segregation energy is a form's energy less that of the guest's lowest form in the perfect crystal, so a negative one means that the interface binds it. Whether the guest would dissolve or precipitate isn't tested.", "known_errors": "In our tests on 6 cases at interfaces, twice the area moved the lowest segregation energy by 0.04 eV on average (8% of the mean size, and at most 0.11 eV), and the change in the work of separation by 0.07 eV on average (8% of the mean size, and at most 0.18 eV). Harder searches on other potentials found a form over 0.05 eV lower, in the bulk or at the interface, in none of 20 random cases, and on the faces in 4 of 20. None of those tests had a compound wire or SiO2. An added guest in a conducting compound has many forms. ", "lab_check": "Too few measurements could be compared to pass or fail our segregation energies at interfaces. Against the only one, a loosely measured enthalpy at Al's interface with Al₂O₃, r²SCAN bound the guest too weakly, by 57% of the measured size.", "clean_interface": {"method": "r²SCAN", "surface_cells_of_wire_and_partner": [1, 4], "angle_between_their_shortest_lattice_vectors_deg": 0.0, "wire_strain_percent": 0, "partner_principal_strains_percent": [-3.4, -3.4], "wire_thickness_A": 13.0, "partner_thickness_A": 8.8, "wire_atoms_in_a_full_layer": 12, "wire_atoms_added_at_the_interface": 0, "wires_outer_layers": [{"atoms": 12, "spacing_from_the_partners_first_layer_A": 1.15}], "pairs_across_the_interface": {"Al-N": {"shortest_A": 1.98, "within_2.3_A": {"pairs_per_nm2": 31.1, "mean_A": 1.98}}, "Al-Ti": {"shortest_A": 2.95, "within_3.37_A": {"pairs_per_nm2": 31.1, "mean_A": 2.96}}, "Sc-N": {"shortest_A": 2.16, "within_2.89_A": {"pairs_per_nm2": 10.4, "mean_A": 2.16}}, "Sc-Ti": {"shortest_A": 3.1, "within_3.96_A": {"pairs_per_nm2": 10.4, "mean_A": 3.1}}}, "work_of_separation_J_m2": 4.72, "work_of_parting_one_layer_within_the_wire_J_m2": 2.67, "found_by": "learned potentials' searches over translations and the number of the wire's formula units, with the lowest forms relaxed in r²SCAN. The orientation and termination were chosen, and the interface was kept sharp."}, "in_the_perfect_crystal": [{"form": "interstitial", "r²SCAN": {"nearest_site_of_the_clean_cell_A": 2.04, "guest_to_neighbours_A": {"Al": [2.02, 2.02, 2.02, 2.02], "Sc": [2.16, 2.16]}, "guest_Voronoi_volume_A3": 8.8, "largest_move_of_the_host_A": 0.12, "guest_Bader_charge_e": -2.69}}, {"form": "interstitial", "r²SCAN": {"nearest_site_of_the_clean_cell_A": 1.68, "guest_to_neighbours_A": {"Al": [1.83, 1.83, 1.84], "Sc": [2.06]}, "guest_Voronoi_volume_A3": 10.4, "largest_move_of_the_host_A": 0.15, "guest_Bader_charge_e": -2.44, "above_the_lowest_eV": 0.7}}], "at_the_interface": [{"form": "interstitial, 1.6 Å from the plane", "such_places_per_nm2": 10.37, "r²SCAN": {"nearest_site_of_the_clean_cell_A": 1.46, "guest_to_neighbours_A": {"Al": [1.8, 1.85, 1.89], "Sc": [2.05]}, "guest_Voronoi_volume_A3": 10.3, "largest_move_of_the_host_A": 0.36, "guest_Bader_charge_e": -2.35, "segregation_energy_eV": -0.22}}, {"form": "interstitial, 2.0 Å from the plane", "such_places_per_nm2": 10.37, "r²SCAN": {"nearest_site_of_the_clean_cell_A": 1.78, "guest_to_neighbours_A": {"Al": [1.9, 2.0, 2.06], "Sc": [2.09, 2.14], "N": [2.61]}, "guest_Voronoi_volume_A3": 9.1, "largest_move_of_the_host_A": 0.15, "guest_Bader_charge_e": -2.55, "segregation_energy_eV": -0.13}}, {"form": "interstitial, 2.0 Å from the plane", "such_places_per_nm2": 10.37, "r²SCAN": {"nearest_site_of_the_clean_cell_A": 1.53, "guest_to_neighbours_A": {"Al": [1.77, 1.89, 1.91], "Sc": [2.12]}, "guest_Voronoi_volume_A3": 10.8, "largest_move_of_the_host_A": 0.24, "segregation_energy_eV": -0.02}}, {"form": "interstitial, 1.3 Å from the plane", "such_places_per_nm2": 3.46, "r²SCAN": {"nearest_site_of_the_clean_cell_A": 1.64, "guest_to_neighbours_A": {"Al": [1.84, 1.84, 1.84], "Sc": [1.89]}, "guest_Voronoi_volume_A3": 10.0, "largest_move_of_the_host_A": 0.26, "guest_Bader_charge_e": -2.29, "segregation_energy_eV": 0.36}}, {"form": "interstitial, 3.2 Å from the plane", "such_places_per_nm2": 10.37, "r²SCAN": {"nearest_site_of_the_clean_cell_A": 1.52, "guest_to_neighbours_A": {"Al": [1.82, 1.82, 1.96], "Sc": [2.11]}, "guest_Voronoi_volume_A3": 10.1, "largest_move_of_the_host_A": 0.31, "segregation_energy_eV": 0.38}}, {"form": "interstitial, 4.7 Å from the plane", "such_places_per_nm2": 10.37, "r²SCAN": {"nearest_site_of_the_clean_cell_A": 1.7, "guest_to_neighbours_A": {"Al": [1.83, 1.83, 1.84], "Sc": [2.07]}, "guest_Voronoi_volume_A3": 10.5, "largest_move_of_the_host_A": 0.14, "guest_Bader_charge_e": -2.43, "segregation_energy_eV": 0.76}}], "lowest_form": {"segregation_energy_eV": {"r²SCAN": -0.22, "PBEsol": 0.03, "RPBE": -0.18}, "agreement": "In r²SCAN and RPBE the interface binds the guest. In PBEsol the value is within 0.05 eV of zero. They span 0.25 eV, or 114% of the largest."}, "cohesion": {"method": "The cell is parted between its two materials by 13 Å of vacuum, with a dipole correction, and relaxed. The change in the work of separation is the guest's energy on the faces less that in its lowest form at the interface (Rice and Wang's measure), so a positive one strengthens it and a negative one embrittles it. This is ideal brittle parting, with no plasticity, and it matters only as far as the guest gathers there. r²SCAN relaxed 5 of the potential's forms on the faces. The two materials stay joined at the cell's second interface.", "lab_check": "This sort missed its lab check, of the sign of a guest's effect on adhesion. With the guest in the lowest form that counted on either face, r²SCAN (in some cases r²SCAN+rVV10) had the right sign in 12 of 13 cases where it lowers a measured adhesion, and in 6 of 11 where it raises one (3 of 11 before we found values on oxides' faces unsound, and stopped counting them). With the guest kept on the wire's face those were 9 of 13 and 9 of 11. Most of the measurements are loose, and a bare face can be far more reactive than a real one.", "doubts": ["Some of these results are doubtful; see the notes after them."], "with_the_guest_on_the_face_of_the_wire": {"form": "added, 0.8 Å beyond the outermost plane of the face of Al3Sc", "r²SCAN": {"guest_to_neighbours_A": {"Al": [1.82, 1.82], "Sc": [1.96]}, "largest_move_of_the_host_A": 0.24, "guest_Bader_charge_e": -2.2, "change_in_work_function_eV": 0.09, "segregation_energy_eV": -0.7}, "change_in_work_of_separation_eV_per_guest": {"r²SCAN": -0.48, "PBEsol": -0.52, "RPBE": -0.55}, "at_this_coverage": {"r²SCAN": {"J_m2": -0.09, "percent_of_the_clean_work": -1.9}}, "agreement": "The methods agree on the sign. In r²SCAN, PBEsol and RPBE it lowers the work of separation of the interface. They span 0.07 eV, or 13% of the largest."}, "with_the_guest_on_the_face_of_the_other_material": {"form": "added, 2.2 Å beyond the outermost plane of the face of TiN", "r²SCAN": {"guest_to_neighbours_A": {"N": [1.09]}, "largest_move_of_the_host_A": 1.13, "guest_Bader_charge_e": 0.16, "change_in_work_function_eV": -0.94, "segregation_energy_eV": 0.89}, "change_in_work_of_separation_eV_per_guest": {"r²SCAN": 1.12, "PBEsol": 0.49, "RPBE": 0.31}, "at_this_coverage": {"r²SCAN": {"J_m2": 0.21, "percent_of_the_clean_work": 4.4}}, "agreement": "The methods agree on the sign. In r²SCAN, PBEsol and RPBE it raises the work of this parting, which isn't the easiest. They span 0.81 eV, or 72% of the largest."}, "notes_on_the_results": {"doubts": ["The clean Al3Sc parts more easily within itself, so this isn't where the joint would break, and its own atoms may also gain by staying on the other face."]}}, "structure": {"about": "The lowest form at the interface, relaxed in r²SCAN, in Å, from the guest outwards. The interface is normal to z.", "cell": [[8.669, 5.005, 0.0], [-8.669, 5.005, 0.0], [2.89, -1.668, 21.847]], "atoms": "N 0.00 0.00 0.00; Al 0.10 -0.42 -1.74; Al -1.39 0.57 1.09; Al 1.46 0.57 1.05; Sc 0.05 -1.89 0.79; N 0.05 1.47 2.17; N -1.43 -1.08 2.20; N 1.53 -1.08 2.18; Al -1.36 2.22 -1.45; Al 1.50 2.21 -1.46; Sc -2.84 -0.30 -1.44; Al 0.05 3.12 1.06; Sc 3.01 -0.30 -1.46; Al -1.41 -2.83 -1.48; Ti 0.05 -0.27 3.48; Al 1.54 -2.82 -1.47; Al -2.85 -1.88 1.04; Al 2.94 -1.87 1.03; N -2.84 1.38 2.18; N 2.93 1.37 2.18; Sc 0.07 1.40 -3.85; N 0.05 -3.63 2.17; Sc -2.82 3.06 0.83; Al -1.42 -1.12 -3.86; Sc 2.93 3.06 0.83; Al 1.57 -1.12 -3.87; Al -4.22 0.55 1.02; Ti -1.41 2.26 3.49; Ti 1.51 2.26 3.48; Al 4.33 0.55 1.02; Ti -2.84 -0.25 3.51; Ti 2.94 -0.25 3.50; Ti -1.39 -2.75 3.47; Ti 1.49 -2.75 3.46; N 1.47 3.94 2.17; N -4.25 -1.07 2.16; Sc 0.07 4.70 -1.42; N -1.39 0.58 4.71; Al -2.82 1.39 -3.82; N 1.49 0.58 4.71; N 4.35 -1.07 2.16; Al -4.27 2.20 -1.45; Al 2.96 1.39 -3.83; N 2.94 -3.59 2.01; N 0.05 -1.93 4.69; Al 4.41 2.22 -1.45; Al 0.07 -3.62 -3.82; Al -1.37 3.89 -3.82; N 0.05 3.07 4.71; Al 1.50 3.89 -3.82; N -2.84 -1.93 4.70; Al -4.26 -1.12 -3.82; N 2.94 -1.93 4.70; Al -5.71 -0.29 -1.46; Al 4.40 -1.12 -3.83; Ti 4.38 2.25 3.46; Al 5.86 -0.29 -1.47; Ti 0.05 1.41 5.95; Ti -1.39 -1.09 5.95; Ti 4.39 -2.75 3.46; Ti 1.50 -1.09 5.95; N 5.83 1.41 2.01; N 2.95 3.08 4.69; Al -1.39 0.56 -6.18; N -4.29 0.58 4.70; Al 1.52 0.56 -6.19; N 4.39 0.58 4.70; Sc 0.06 -1.95 -6.20; N 1.50 -4.42 4.70; Ti -5.72 -0.26 3.46; Ti -2.84 1.41 5.95; Ti 5.83 -0.26 3.46; Ti 2.94 1.41 5.95; Al 0.06 3.07 -6.18; Ti 0.05 -3.59 5.94; Sc -5.70 1.38 -3.82; Al -2.83 -1.95 -6.19; Sc 5.83 1.38 -3.82; Al 2.96 -1.95 -6.19; N 0.05 -0.25 7.19; Ti 1.50 3.92 5.95; Al -7.22 0.55 1.04; Ti -4.28 -1.09 5.94; Al 7.33 0.55 1.04; Ti 4.39 -1.09 5.94; Sc -2.83 3.06 -6.19; Sc 2.95 3.06 -6.19; Al -4.26 0.55 -6.18; Ti 2.94 -3.60 5.95; Al 4.39 0.55 -6.18; N -1.39 2.24 7.19; N 1.49 2.24 7.19; N 7.30 -1.07 2.17; N 5.82 -1.92 4.69; N -2.84 -0.26 7.20; N 2.94 -0.26 7.20; N -1.40 -2.77 7.19; N 1.50 -2.77 7.19; Ti 5.83 1.41 5.95; Al 0.06 -0.28 -8.54; Ti -1.40 0.57 8.42; Ti 1.51 0.57 8.42; Ti 0.05 -1.93 8.39; N 7.27 0.58 4.70; N 4.40 2.24 7.19; N 4.38 -2.76 7.19; Al -1.40 2.24 -8.54; Al 1.52 2.24 -8.54; Ti 0.05 3.08 8.42; Sc -2.83 -0.27 -8.55; Sc 2.95 -0.27 -8.56; Al -1.37 -2.77 -8.54; Ti -2.84 -1.92 8.42; Al 1.49 -2.77 -8.54; Ti 2.94 -1.92 8.42; N -5.72 -0.25 7.19; N 5.83 -0.25 7.19; Ti 8.72 -0.26 3.51; Ti 2.94 3.07 8.39; Ti -4.27 0.57 8.42; Ti 7.27 -1.09 5.95; Al -7.16 0.56 -6.18; Ti 4.38 0.57 8.42; Al 7.29 0.56 -6.18; Ti 1.49 -4.44 8.42; Sc 0.06 4.73 -8.55; Al -4.26 2.24 -8.54; Al 4.38 2.24 -8.54; N -1.36 -1.11 9.72; N 1.47 -1.11 9.72; N 0.05 1.41 9.86; N -2.84 1.44 9.72; N 2.94 1.44 9.72; Al -5.72 -0.28 -8.54; Al 5.84 -0.28 -8.54; N 0.05 -3.56 9.72; Ti 5.83 -1.93 8.39; N 1.53 3.89 9.72; N -4.31 -1.11 9.72; N 4.42 -1.11 9.72; Al 0.05 -0.31 10.86; Sc 0.05 1.41 -10.80; N 2.94 -3.60 9.86; Ti 7.29 0.57 8.42; Al -1.44 2.27 10.86; Al 1.54 2.27 10.86; Al -1.35 -2.74 10.86; Al 1.45 -2.74 10.86; N 8.72 -0.26 7.20; N 5.83 1.41 9.86; Al 4.34 2.27 10.86; Al 4.43 -2.74 10.86; N 7.25 -1.11 9.72; Al -5.73 -0.31 10.86; Sc -5.72 1.41 -10.80; Al 5.83 -0.31 10.86; Sc 5.83 1.41 -10.80"}, "run_times": ["relaxations with the learned potential PET-MAD, which propose the guest's sites, 4 runs (108 to 156 atoms): 124 to 291 s each on 16 vCPUs (AMD EPYC, Intel Xeon).", "r²SCAN relaxation, 21 runs (108 to 157 atoms): 79 to 1,041 s each on 8 vCPUs (AMD EPYC, Intel Xeon).", "r²SCAN single point, with a search for lower electronic states, in the DFT code, 3 runs (108 to 109 atoms): 355 to 442 s each on 8 vCPUs (AMD EPYC).", "PBEsol stresses of the perfect crystal, for its lattice, in the DFT code (4 atoms): 5 s on 16 vCPUs (AMD EPYC).", "PBEsol single point, with a search for lower electronic states, in the DFT code, 2 runs (108 to 109 atoms): 115 to 137 s each on 8 vCPUs (AMD EPYC).", "RPBE stresses of the perfect crystal, for its lattice, in the DFT code (4 atoms): 5 s on 16 vCPUs (AMD EPYC).", "RPBE single point, with a search for lower electronic states, in the DFT code, 2 runs (108 to 109 atoms): 137 to 166 s each on 8 vCPUs (AMD EPYC).", "r²SCAN single point, with a search for lower electronic states, in the DFT code, 7 runs (156 to 157 atoms): 484 to 1,468 s each on 16 vCPUs (AMD EPYC, Intel Xeon).", "r²SCAN single point, with a search for lower electronic states, in the DFT code, 5 runs (157 atoms): 34 to 54 s each on one H100.", "PBEsol single point, with a search for lower electronic states, in the DFT code, 4 runs (157 atoms): 20 to 28 s each on one H100.", "PBEsol single point, with a search for lower electronic states, in the DFT code, 2 runs (156 atoms): 19 to 27 s each on one H200.", "RPBE single point, with a search for lower electronic states, in the DFT code, 4 runs (157 atoms): 20 to 29 s each on one H100.", "RPBE single point, with a search for lower electronic states, in the DFT code, 2 runs (156 atoms): 25 to 43 s each on one H200."]}